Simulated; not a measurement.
{"formula": "Ca2Ni3PdSn4", "space_group": "P-4m2", "property": "Bader charges", "method": {"name": "r²SCAN, with Bader's analysis of the density", "program": "our DFT code", "known_error": "In our tests on over 100 crystals, our DFT code's and VASP's mean charges of an element differed by 0.01 e in the median, and by about 0.3 e at most, in perchlorates, where our DFT code's match a calculation with all the electrons."}, "notes": ["Sites are numbered by element in the order of the structure's list, and are given only where an element's atoms differ by 0.05 e or more.", "A Bader charge is not an oxidation state: in a salt it's usually smaller, and in an alloy it also counts how the atoms share the space.", "Our own script averages the atoms' charges, and gives any maximum of the density on a bond between two like atoms of a non-metal or metalloid to those atoms.", "Electrons between the atoms, as in an electride, count as an atom's unless the density has a maximum there.", "The values leave out spin–orbit coupling."], "values": {"mean_charges_e": {"Ca": 1.42, "Ni": -0.6, "Pd": -0.84, "Sn": -0.05}, "charges_of_unlike_sites_e": {"Ni1": -0.41, "Ni2": -0.69}, "mean_basin_volumes_Å3": {"Ca": 14.5, "Ni": 18.0, "Pd": 22.4, "Sn": 24.3}}, "structure": {"cell": {"a": 4.428, "c": 10.343}, "sites": [["Ca", "2g", 0, 0.5, 0.2459], ["Ni", "1a", 0, 0, 0], ["Ni", "2g", 0, 0.5, 0.6264], ["Pd", "1b", 0.5, 0.5, 0], ["Sn", "1c", 0.5, 0.5, 0.5], ["Sn", "1d", 0, 0, 0.5], ["Sn", "2g", 0, 0.5, 0.8676]], "relaxed_in": "r²SCAN", "starting_structure": "a calculated one from the Alexandria database"}, "ground_state": {"method": "r²SCAN", "program": "our DFT code", "energy_above_hull_meV_per_atom": 46, "magnetic_order": "none"}, "run_times": {"this_property": ["Our DFT code, r²SCAN single point with Bader charges (10 atoms, 432 k-points): 54 s on 4 vCPUs (AMD EPYC)."]}}